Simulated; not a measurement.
{"formula": "La5Ga3", "space_group": "C2/m", "property": "magnetic ground state among collinear orders", "method": {"name": "r²SCAN", "program": "dft", "known_error": "On metals with no moment on V to Ni or in an f shell in our tests, it told rightly whether a magnet has a net moment or is an antiferromagnet in 4 of 7, gave moments to 7 of 18 that have no magnetic order, and made weak magnets' moments several times too large. Its competing phases and elements may have used any of our builds. Put on one zero, their energies agreed within 0.13 meV per atom in nine of ten, but about one magnetic run in fifty ended in another state."}, "caution": "Some of these results are doubtful; see the notes after them.", "structure": {"cell": {"a": 9.033, "b": 15.394, "c": 7.054, "beta": 90.44}, "sites": [["La", "4g", 0, 0.1391, 0], ["La", "4h", 0, 0.1933, 0.5], ["La", "4i", 0.2738, 0, 0.2805], ["La", "8j", 0.1325, 0.3794, 0.2296], ["Ga", "4i", 0.0801, 0, 0.668], ["Ga", "8j", 0.1987, 0.2974, 0.797]], "relaxed_in": "r²SCAN", "starting_structure": "a guess, made by putting other elements into another crystal's structure, and relaxing or resizing it with learned potentials"}, "values": {"magnetic_order": "none", "kind_of_order_is_decided_in_this_method": true, "net_moment_μB_per_formula_unit": 0.0}, "ground_state": {"method": "r²SCAN", "program": "dft", "energy_above_hull_meV_per_atom": 40}, "notes_on_the_results": {"notes": ["The crystal lies 40 meV per atom above another structure of this formula, a measured one (COD 1528254) in space group P4/ncc.", "No lower state came from starting with parallel or opposed spins."]}}